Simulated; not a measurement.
{"formula": "CuInS2", "space_group": "I-42d", "property": "the optical frequencies, with the atoms that move in each", "method": {"name": "lattice dynamics at Γ, starting from the crystal as relaxed in LDA", "program": "our DFT code", "run_in": "LDA", "as_run": ["Our DFT code calculated the vibrations at Γ by perturbation theory in LDA, for the relaxed crystal."], "in_general": "The harmonic frequencies at the zone centre of the primitive cell are calculated in the ground state's own method and magnetic order, for a metal or an insulator. They leave out the longitudinal shift, anharmonicity and the rest of the zone, so they can't show that a crystal is stable. Against 15 or more crystals' measurements, r²SCAN's and HSE06's highest frequency was typically 2 or 3% off, more if soft. Our DFT code gives the force constants, or VASP the forces on displaced atoms, from which our own scripts take them. The scripts impose the crystal's symmetry and the acoustic sum rule, and find the modes."}, "notes": ["Our DFT code calculated the vibrations at Γ by perturbation theory in LDA, for the relaxed crystal."], "values": {"lowest_optical_vibration_at_Γ_in_cm⁻¹": 75, "highest_vibration_at_Γ_without_the_longitudinal_shift_in_cm⁻¹": 331}, "structure": {"cell": {"a": 5.427, "c": 10.927}, "sites": [["Cu", "4a", 0, 0, 0], ["In", "4b", 0, 0, 0.5], ["S", "8d", 0.2156, 0.25, 0.125]], "relaxed_in": "LDA", "starting_structure": "a measured one from the Crystallography Open Database"}, "notes_on_the_results": {"notes": ["Optical vibrations at Γ in cm⁻¹, each with the element that has the largest share of its kinetic energy: 75 (×2, 45% In), 83 (49% Cu), 90 (×2, 44% In), 97 (54% In), 153 (×2, 71% Cu), 167 (64% Cu), 260 (71% S), 267 (×2, 74% S), 297 (100% S), 300 (100% S), 309 (×2, 83% S), 314 (×2, 85% S), 319 (100% S), 326 (88% S), 331 (87% S).", "Each element's frequency in cm⁻¹, if one of its atoms moved in every primitive cell, all in step, with the other atoms held, as a root mean square over sites and directions: Cu 144, In 148 and S 282. The root mean square of all the frequencies at Γ, with the three acoustic ones as zero, is 225 cm⁻¹."]}, "run_times": {"this_calculation": ["Our DFT code, LDA DFPT Γ-point phonons with their ground state (8 atoms, 600 k-points): 4.3 min on 16 vCPUs (AMD EPYC)."]}}